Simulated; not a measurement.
{"formula": "Zr6CoGe2", "space_group": "P-62m", "property": "relaxed structure and formation energy", "method": {"name": "r²SCAN", "program": "dft", "known_error": "On magnetic metals in our tests, it missed measured formation enthalpies by 0.08 eV per atom and volumes by 2% on average. Its competing phases and elements may have used any of our builds. Put on one zero, their energies agreed within 0.13 meV per atom in nine of ten, but about one magnetic run in fifty ended in another state."}, "notes": ["A learned potential took the relaxation's first steps, and DFT finished it. No distortion of lower symmetry was looked for, except any that an order of spins or orbitals brings, so the crystal may be unstable against one.", "The hull is built from a list of measured and predicted phases of these elements, in the same method. Most of those were relaxed by a learned potential and then loosely by DFT, which in a few left the potential's cell as it was.", "In our tests the cohesive energies of 22 transition metals missed by 0.4 eV per atom on average, and a compound carries its elements' errors in proportion.", "The states at the Fermi level are averaged over about 0.1 eV.", "A label such as Zr1 counts that element's sites, in the structure's order.", "The formation energy is relative to ω-Zr (lower in r²SCAN than its usual form), ferromagnetic fcc Co (lower in r²SCAN than its usual form) and diamond Ge.", "Our list of phases has no other structure of this formula, so none was compared.", "r²SCAN puts the magnetic metals Cr, Fe and Co too low in energy beside many of their compounds, so one that has been made can seem unstable, most of all where that element is among its competing phases. In our tests, the formation energies of CoSb, Co₂P, Zr₂Co, HfCo₂, FeGe, FeSi and Cr₃Si lay about 0.1 to 0.2 eV per atom above measured ones, but those of Pt's alloys with Cr or Fe (CrPt₃, FePt, FePt₃ and Fe₃Pt) lay about as far below."], "caution": "Some of these results are doubtful; see the notes after them.", "values": {"formation_energy_eV_per_atom": -0.561, "energy_above_hull_meV_per_atom": 47, "cohesive_energy_eV_per_atom": 5.74, "band_gap_eV": 0.0, "states_at_fermi_level_per_eV_per_atom": 1.13, "unenhanced_sommerfeld_coefficient_mJ_per_K2_per_mol_of_atoms": 2.65, "density_g_per_cm3": 7.08, "volume_Å3_per_atom": 19.58, "magnetic_order": "ferromagnetic", "kind_of_order_is_decided_in_this_method": true, "net_moment_μB_per_formula_unit": 0.94, "dimensions_of_bonding": 3, "is_polar": false, "nearest_neighbours_Å": {"Zr–Co": 2.58, "Zr–Ge": 2.9}, "neighbours": {"Zr1": "4 Ge at 2.90 Å, 1 Co at 3.11 Å and 8 Zr (2 at 3.14, 4 at 3.24 and 2 at 3.56 Å)", "Zr2": "2 Co at 2.58 Å (87° apart), 2 Ge at 2.90 Å and 10 Zr (2 at 3.14, 6 at 3.24 and 2 at 3.56 Å)", "Co": "9 Zr (6 at 2.58 and 3 at 3.11 Å)", "Ge": "9 Zr at 2.90 Å"}, "shortest_distances_of_other_pairs_Å": {"Co–Co": 3.56, "Ge–Ge": 3.56}, "lowest_mixture_of_other_formulas": [{"formula": "Zr2Ge", "space_group": "I4/mcm", "share_of_atoms": 0.667, "formation_energy_eV_per_atom": -0.806, "structure_is_by_analogy": true}, {"formula": "ZrCo", "space_group": "Pm-3m", "share_of_atoms": 0.222, "formation_energy_eV_per_atom": -0.318, "structure_is_from": "the Materials Project"}, {"formula": "Zr", "share_of_atoms": 0.111}], "energy_above_that_mixture_meV_per_atom": 47}, "structure": {"cell": {"a": 7.562, "c": 3.558}, "sites": [["Zr", "3f", 0.4113, 0, 0], ["Zr", "3g", 0.753, 0, 0.5], ["Co", "1a", 0, 0, 0], ["Ge", "2d", "1/3", "2/3", 0.5]], "relaxed_in": "r²SCAN", "before_relaxation": {"source": "a calculated one from the Alexandria database", "space_group": "P-62m", "cell": {"a": 7.606, "c": 3.547}, "sites": [["Zr", "3f", 0.4107, 0, 0], ["Zr", "3g", 0.7513, 0, 0.5], ["Co", "1a", 0, 0, 0], ["Ge", "2d", "1/3", "2/3", 0.5]]}}, "notes_on_the_results": {"notes": ["The relaxed crystal is itself among the listed phases, one built by analogy with a form of Zr₆CoSn₂.", "DFT often gives a metal weak moments that the real one lacks, so this one's may not be real."]}, "run_times": {"relaxation_and_ground_state": ["The learned potential PET-OMat, first guess at the structure, which DFT may not use (9 atoms): 9 s on 4 vCPUs (AMD EPYC).", "r²SCAN single point, 15 runs: from 8 s (9 atoms, 360 k-points, light settings) to 82 s (18 atoms, 5×5×5 k-mesh, spin-polarised, light settings) on 4 vCPUs (AMD EPYC), summing to 9.0 min.", "r²SCAN single point, 4 runs (spin-polarised, light settings): from 43 s (36 atoms, 75 k-points) to 2.8 min (36 atoms, 108 k-points) on 16 vCPUs (AMD EPYC), summing to 7.6 min.", "r²SCAN relaxation (9 atoms, 250 k-points, 7 steps): 36 s on 4 vCPUs (AMD EPYC).", "r²SCAN relaxation (9 atoms, 686 k-points, spin-polarised, 5 steps): 47 s on 16 vCPUs (AMD EPYC).", "r²SCAN single point, 2 runs (18 atoms, 180 k-points, spin-polarised, light settings): 2.0 to 2.1 min each on 16 vCPUs (AMD EPYC).", "r²SCAN single point (18 atoms, 5×5×5 k-mesh, spin-polarised, light settings): 2.6 min on 4 vCPUs (AMD EPYC).", "r²SCAN single point with band energies (9 atoms, 686 k-points, bands at 132 k-points, spin-polarised): 36 s on 16 vCPUs (AMD EPYC).", "Together these used 4.3 vCPU-hours."]}}